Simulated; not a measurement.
{"formula": "Ag3(PO4)2", "space_group": "P1", "property": "Bader charges", "method": {"name": "r²SCAN, with Bader's analysis of the density", "program": "our DFT code", "known_error": "In our tests on over 100 crystals, our DFT code's and VASP's mean charges of an element differed by 0.01 e in the median, and by about 0.3 e at most, in perchlorates, where our DFT code's match a calculation with all the electrons."}, "notes": ["Sites are numbered by element in the order of the structure's list, and are given only where an element's atoms differ by 0.05 e or more.", "A Bader charge is not an oxidation state: in a salt it's usually smaller, and in an alloy it also counts how the atoms share the space.", "Our own script averages the atoms' charges, and gives any maximum of the density on a bond between two like atoms of a non-metal or metalloid to those atoms.", "The remaining notes are on the crystal's structure and ground state.", "r²SCAN can choose the wrong magnetic order, or give one to a crystal that really has none."], "caution": "The crystal's structure or ground state is in some doubt; see the notes after the results.", "values": {"mean_charges_e": {"Ag": 1.07, "P": 3.83, "O": -1.36}, "charges_of_unlike_sites_e": {"O1": -1.37, "O2": -1.32, "O3": -1.39, "O4": -1.3, "O5": -1.35, "O6": -1.4, "O7": -1.35, "O8": -1.42}, "mean_basin_volumes_Å3": {"Ag": 18.2, "P": 2.9, "O": 15.5}}, "structure": {"cell": {"a": 5.703, "b": 5.78, "c": 5.816, "alpha": 85.1, "beta": 83.94, "gamma": 84.74}, "sites": [["Ag", "1a", 0, 0, 0], ["Ag", "1a", 0.2454, 0.4762, 0.2244], ["Ag", "1a", 0.5534, 0.7105, 0.6893], ["P", "1a", 0.0397, 0.5059, 0.7184], ["P", "1a", 0.4972, 0.9719, 0.1852], ["O", "1a", 0.1399, 0.3511, 0.9226], ["O", "1a", 0.2566, 0.5985, 0.5587], ["O", "1a", 0.3047, 0.1059, 0.3354], ["O", "1a", 0.3547, 0.8181, 0.0328], ["O", "1a", 0.6415, 0.1354, 0.0147], ["O", "1a", 0.6655, 0.8057, 0.3203], ["O", "1a", 0.8876, 0.7202, 0.818], ["O", "1a", 0.8943, 0.3818, 0.5773]], "relaxed_in": "r²SCAN", "starting_structure": "a calculated one from the Materials Project"}, "ground_state": {"method": "r²SCAN", "program": "our DFT code", "energy_above_hull_meV_per_atom": 92, "magnetic_order": "antiferromagnetic"}, "notes_on_the_results": {"notes": ["The basins leave out 3% of the cell, where the density is under 0.001 electrons per bohr³.", "The remaining notes are on the crystal's structure and ground state.", "The crystal's relaxation began in space group R3 with 13 atoms in the primitive cell, and didn't keep that symmetry.", "Another structure of this formula, one built by analogy with a form of Cr₃P₂O₈, in space group P2_1/c, lies 70 meV per atom below the crystal.", "Without a U, the gap in r²SCAN of a compound with moments on an open d shell can be several times too narrow."]}, "run_times": {"this_property": ["Our DFT code, r²SCAN single point with Bader charges (26 atoms, 324 k-points, spin-polarised): 3.0 min on 16 vCPUs (AMD EPYC)."]}}